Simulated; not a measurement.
{"formula": "ScAl7N8", "space_group": "Cm", "property": "point defect", "of": {"defect": "Mg on Al's site", "site": ["Al", "2a", 0.5068, 0, 0.0055]}, "method": {"name": "r²SCAN supercell at one k-point, searched from several starting structures in PBEsol, corrected for its size, and set against HSE06's band edges, with the energies of the states that are stable or nearly so from a larger supercell of 128 atoms", "program": "VASP 6.6.1, with our DFT code for the band edges and the permittivity, and pydefect 0.10.1 for the correction", "known_error": "Twenty-four acceptors' levels were 0.26 eV from measured ones on average, and mostly too deep, and localised holes were up to 0.8 eV too deep; formation energies were 0.5 eV off for Schottky and Frenkel pairs, nearly all in halides, and a like calculation of neutral oxygen vacancies was 0.8 eV off; those tests had no larger supercell, with which 21 acceptors' error fell from 0.22 to 0.16 eV."}, "notes": ["Only the nearest neighbours are listed, so longer bonds may be left out. An element's sites are numbered in the order in which the structure lists them. HSE06 often makes so wide a gap too narrow, by a few tenths of an eV or, in the widest, by over 2 eV, so levels may lie further from one edge or both than is given, and one just inside the true gap may be missed. The edges' error also passes into the formation energies of charged states, and of those with a shallow or localised carrier.", "The remaining notes are on the crystal's structure and ground state.", "The gap in r²SCAN is typically 20 to 30% too narrow, by our tests."], "caution": "Some of these results are doubtful; see the notes after them.", "structure": {"cell": {"a": 10.037, "b": 6.321, "c": 7.426, "beta": 132.42}, "sites": [["Sc", "2a", 0, 0, 0], ["Al", "2a", 0.0914, 0, 0.6677], ["Al", "2a", 0.5068, 0, 0.0055], ["Al", "2a", 0.5827, 0, 0.6645], ["Al", "4b", 0.2544, 0.253, 0.5017], ["Al", "4b", 0.3413, 0.2476, 0.1728], ["N", "2a", 0.2063, 0, 1.0004], ["N", "2a", 0.2828, 0, 0.6683], ["N", "2a", 0.7004, 0, 0.0034], ["N", "2a", 0.762, 0, 0.6476], ["N", "4b", 0.0329, 0.2643, 0.1804], ["N", "4b", 0.4455, 0.2523, 0.5033]], "relaxed_in": "r²SCAN", "starting_structure": "an ordered model of a disordered alloy, made by putting other elements into a structure from the Materials Project or the Crystallography Open Database and relaxing it with the learned potential PET-OMat"}, "values": {"host_band_gap_eV": 5.35, "stable_charges": [0, -1], "further_charges_may_be_stable": true, "transition_levels": [{"charges": "0/-1", "above_valence_band_eV": 1.11, "below_conduction_band_eV": 4.23, "kind": "hole localised at the defect"}], "formation_energy_with_fermi_level_at_valence_band_top_eV": {"+1": 2.15, "0": 1.84, "-1": 2.96}, "formation_energy_with_fermi_level_in_mid_gap_eV": 0.28, "growth_for_these_energies": {"favours_the_defect": "most", "chemical_potentials_from_elements_at_0_K_eV": {"Mg": -0.85, "Al": -2.23}, "in_equilibrium_with": ["the phases into which the crystal would decompose, in its place", "N₂ gas at 1000 K and 1 bar", "solid ScN from the Materials Project", "solid Mg₃N₂ from the Materials Project"]}, "unpaired_electrons": {"0": 1, "-1": 0}, "capture_of_a_carrier": {"charge_before": 0, "captures": "electron", "zero_phonon_line_eV": 4.23, "relaxation_energy_eV": 0.6, "mean_phonon_energy_meV": 71, "huang_rhys_factor": 8.4, "classical_barrier_to_nonradiative_capture_eV": 5.49, "emission_peak_if_radiative_eV": 3.63, "emission_width_at_300_K_eV": 0.52}}, "ground_state": {"method": "r²SCAN", "program": "our DFT code", "energy_above_hull_meV_per_atom": 84, "magnetic_order": "none"}, "notes_on_the_results": {"notes": ["Charges from +1 to −1 were calculated, in a supercell of 64 atoms whose images lie 9.8 Å apart. There, at one mean-value k-point, away from Γ, VASP relaxed 39 defect structures with PBEsol, and then, with r²SCAN, the best at each charge that the defect held. A relaxation stops, often at its first step in the second functional, once it is predicted to gain under 4 meV more in the first or 8 meV in the second, and that gain is counted. One that runs out of steps may have up to 50 meV left. The size correction (after Kumagai and Oba) uses a static permittivity of 8.4 to 10.0 by axis. Each of three sites of Al had its own search through the charges. The numbers here are for the site Al2, on which the defect costs least in r²SCAN, to within 0.05 eV, at a charge of 0. Of the five sites that Al has, only three were calculated.", "Aligned by the mean electrostatic potential, HSE06's valence-band top lies 0.64 eV below r²SCAN's, and its conduction-band bottom 0.03 eV above r²SCAN's, whose gap is 4.67 eV with the supercell's settings. Unless it is said below, a deep level stays put while those edges move, so its depth changes by that edge's shift.", "With r²SCAN, VASP also relaxed the states that are stable or nearly so in a larger supercell, of 128 atoms whose images lie 11.9 Å apart, and corrected them likewise. That changed their energies by +0.04 eV at +1, +0.03 eV at 0, 0.00 eV at 0 with the hole trapped and +0.01 eV at −1. The results include those changes, while the structures, the relaxation that follows a capture and any other state's energy are the first cell's. Counting from the valence-band top, the first cell alone gave (0/−1) at 1.10 eV.", "At the level (0/−1) the hole is localised on a single N (one with 2 Al, 1 Mg and 1 Sc neighbours). Its energy is taken from the orbital that it empties, in the distorted cell with that orbital filled, since r²SCAN would spread it out, and moves with the valence-band top from r²SCAN to HSE06. It isn't known whether the defect can turn positive, since no starting structure put a second hole into the first one's distortion.", "At a charge of −1, it has 4 N at 2.02 to 2.13 Å, where Al had 4 N at 1.87 to 1.95 Å. At a charge of 0 the defect has the localised hole. 49% of its orbital is on one N, with 17% on one Sc and 12% on another N nearby. The first N's 2 bonds to Al, of 1.84 Å, lengthen by 0.05 Å, its bond to Sc, of 1.98 Å, lengthens by 0.07 Å, and its bond to Mg, of 2.02 Å, lengthens by 0.05 Å.", "At a charge of +1 it or the atoms near it can rearrange, but the best such structure that was found misses being stable by 0.31 eV where it comes nearest: it has 4 N at 2.00 Å, where Al had 4 N at 1.87 to 1.95 Å, and lies 0.5 Å off the site.", "These energies put the crystal 84 meV per atom above its competing phases of other formulas, so it is taken as level with them, which narrows the chemical potentials' range or fixes them.", "At a charge of 0 the defect can capture an electron from the conduction-band bottom, which frees 4.23 eV. The atoms then move, by 1.3 amu^½ Å in mass-weighted distance, and give 0.60 eV to phonons, so the emission peaks at 3.63 eV. Of that relaxation, 0.21 eV is the correction for the cell's size, mostly for the ions' polarisation beyond it. The motion and its forces are only those within the cell. By the forces that set off that motion, the phonons' mean energy is 71 meV, and so the Huang–Rhys factor is 8.4. That makes the band 0.49 eV wide at half its height in the cold, and 0.52 eV at 300 K. The two states' parabolas cross 5.5 eV up, which is the classical barrier to capture without light. Any error in HSE06's gap passes into these energies. Stiff modes rule the phonons' mean energy, so the Huang–Rhys factor is a lower bound. In our tests in GaN, this method's emission peaks were 0.15 to 0.9 eV too low.", "The levels on the other sites are only for information, and are from r²SCAN's energies in the first supercell, counted from HSE06's valence-band top. On Al1 it costs 0.04 eV more in mid-gap, and has (0/−1) at 1.13 eV. On Al4 it costs 0.26 eV more in mid-gap, and has (0/−1) at 1.12 eV.", "By this method a hole also traps itself in the perfect crystal, by 0.41 eV, so no more than the rest of its depth binds it to the defect.", "N₂ is taken as no richer than at 1000 K and 1 bar, and all else is at 0 K. With the Fermi level less than 2.39 eV below the conduction-band bottom its energy is below zero, so it would form until it had pushed the Fermi level back. No growth is in equilibrium with so unstable a crystal. Its own atoms' chemical potentials are on average 0.08 eV higher than those that are used, and one element's may be several times that, which would shift the formation energies, but not the levels."]}, "run_times": {"this_property": ["Our DFT code, r²SCAN single point (16 atoms, 63 k-points): 8 s on 4 vCPUs (AMD EPYC).", "Our DFT code, HSE06 single point with band energies (16 atoms, 32 k-points, bands at 3 k-points): 47 s on 16 vCPUs (AMD EPYC).", "Our DFT code, r²SCAN single point with band energies (16 atoms, 108 k-points, bands at 4 k-points): 12 s on 4 vCPUs (AMD EPYC).", "Our DFT code, r²SCAN DFPT Γ-point phonons, permittivity and Born charges with their ground state (16 atoms, 63 k-points, 63-point k-mesh for the density and further k-points of its own for the field's response): 95 s on 16 vCPUs (Intel Xeon).", "pydefect, finite-size charge corrections, 56 runs: 2 to 4 s each on 4 vCPUs, summing to 2.2 min.", "Its runs, timed or not, include those on the perfect crystal, and any on an element, but not those behind its hull of competing phases."]}}